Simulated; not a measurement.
{"formula": "Sc2HfP", "space_group": "Cmcm", "property": "optical response and colour of a metal", "method": {"name": "r²SCAN", "program": "dft", "known_error": "In our tests on 21 metals, its reflectance near 633 nm missed the measured one by 4 percentage points in the median, but by 19 to 28 in copper, TiN and AuAl₂, and in an earlier test by 38 in VN."}, "notes": ["The spectrum is that of independent particles, without local fields or spin–orbit coupling. The free electrons' damping isn't calculated, but taken as 0.1 eV. The transitions between bands are smeared by 0.1 eV, and their lifetimes, which would smooth peaks and dips, are left out.", "A reflectance is a flat surface's at normal incidence, and the colour is that of its mirror reflection in daylight. They and ε are means over polarisations. The film is free-standing and has that mean ε, and the sunlight is AM1.5G. The sphere is far smaller than the wavelength, and a value for a range is a mean over photon energy.", "The lowest plasmon is taken as the first energy at which ε₁ rises through zero with an ε₂ under 2, or under 5 if that zero is sharp. The strongest peak of energy loss can lie far higher. Over 8 eV ε₁ often grazes zero, so the plasmon can be many eV wide, and another zero could have counted. Its energy hasn't been tested against measurement."], "values": {"unscreened_plasma_energy_of_free_electrons_eV": 2.72, "least_unscreened_plasma_energy_over_polarisations_eV": 1.14, "polarisation_of_plasmon_and_onset": "along a", "lowest_plasmon_eV": 17.1, "interband_onset_eV": null, "reflectance_percent": {"450 nm": 41, "550 nm": 51, "633 nm": 50, "650 nm": 49}, "permittivity_at_633_nm": {"ε1": 5.5, "ε2": 20}, "interband_ε2": {"0.5 eV": 38, "0.75 eV": 31, "1 eV": 23, "1.25 eV": 19, "1.5 eV": 17, "2 eV": 20, "3 eV": 11, "5 eV": 8.5}, "colour_CIELAB": {"L*": 76, "a*": -3, "b*": 9, "C*": 9}, "sunlight_absorbed_by_an_opaque_piece_percent": 50, "daylight_through_a_10_nm_film_percent": 26, "width_of_hyperbolic_range_eV": 0.0, "absorption_of_a_small_sphere_in_water_um2_per_um3": {"400 to 700 nm": 17, "700 to 1350 nm": 6.1}, "mean_interband_ε2_from_800_to_2500_nm": 25}, "structure": {"cell": {"a": 3.572, "b": 10.6, "c": 8.327}, "sites": [["Sc", "8f", 0, 0.1396, 0.0484], ["Hf", "4c", 0, 0.4333, 0.25], ["P", "4c", 0, 0.7438, 0.25]], "relaxed_in": "r²SCAN", "starting_structure": "a calculated one from the Alexandria database"}, "ground_state": {"method": "r²SCAN", "program": "dft", "energy_above_hull_meV_per_atom": 57, "magnetic_order": "none"}, "notes_on_the_results": {"notes": ["The free electrons' plasma energy is 2.72 eV (3.6 along a, 1.1 along b and 2.9 along c). The plasmon is given for light polarised along a, where the crystal conducts best. That polarisation's ε₁ first rises through zero at 0.79 eV, but with an ε₂ of 23 that is too damped to count as a plasmon. The lowest zero that is sharp, or has little loss, is the plasmon at 17.10 eV.", "For light polarised along a, the ε₂ of the transitions between bands is already over 1 at 0.3 eV, the lowest energy that is looked at, so no onset is given. A clear window, in which it stays under 1 just above the plasmon, is looked for only where the plasmon lies under 5 eV.", "At 633 nm, depending on the polarisation, it reflects 49% along a, 52% along b and 50% along c, a contrast of 3 points.", "The absorption of a small sphere of it in water has no strong, clear peak between 0.5 and 5 eV, but rises to 56 μm² per μm³ by 5 eV. The sphere's plasmon needs ε₁ near −3.5 and a small ε₂.", "From 0.3 eV, the lowest energy that is looked at, to 1.34 eV, ε₁ is negative for one polarisation and positive for another, and that is the widest of several such stretches. But to count as hyperbolic it has to be larger in size than ε₂ in both, and no such range is 0.05 eV wide. Within that stretch it comes nearest at 0.30 eV, where ε is −103 + 66i along a, 46 + 47i along b and −46 + 105i along c."]}, "run_times": {"this_property": ["r²SCAN single point with independent-particle optics (8 atoms, 384 k-points, 131 bands, k·p interpolation between the k-points): 2.4 min on 4 vCPUs (AMD EPYC)."]}}